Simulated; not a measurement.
{"formula": "Mg2FeO2(BO3)", "space_group": "Pbam", "property": "Bader charges", "method": {"name": "r²SCAN+U (U = 2.5 eV on Fe), with Bader's analysis of the density", "program": "our DFT code", "known_error": "In our tests on over 100 crystals, our DFT code's and VASP's mean charges of an element differed by 0.01 e in the median, and by about 0.3 e at most, in perchlorates, where our DFT code's match a calculation with all the electrons."}, "notes": ["Sites are numbered by element in the order of the structure's list, and are given only where an element's atoms differ by 0.05 e or more.", "A Bader charge is not an oxidation state: in a salt it's usually smaller, and in an alloy it also counts how the atoms share the space.", "Our own script averages the atoms' charges, and gives any maximum of the density on a bond between two like atoms of a non-metal or metalloid to those atoms.", "The remaining notes are on the crystal's structure and ground state.", "In our tests on oxides, the gap in r²SCAN with a U missed measured ones by 0.5 eV on average, and was about as often too wide as too narrow.", "r²SCAN+U can choose the wrong magnetic order, or give one to a crystal that really has none."], "structure": {"cell": {"a": 9.265, "b": 12.317, "c": 3.007}, "sites": [["Mg", "2a", 0, 0, 0], ["Mg", "2d", 0, 0.5, 0.5], ["Mg", "4g", 0.0019, 0.282, 0], ["Fe", "4h", 0.239, 0.1161, 0.5], ["B", "4h", 0.2261, 0.8601, 0.5], ["O", "4g", 0.107, 0.1432, 0], ["O", "4g", 0.1169, 0.5766, 0], ["O", "4h", 0.1257, 0.3576, 0.5], ["O", "4h", 0.1491, 0.7632, 0.5], ["O", "4h", 0.1491, 0.9566, 0.5]], "relaxed_in": "r²SCAN+U (U = 2.5 eV on Fe)", "starting_structure": "a calculated one from the Materials Project"}, "values": {"mean_charges_e": {"Mg": 1.76, "Fe": 1.92, "B": 2.41, "O": -1.57}, "charges_of_unlike_sites_e": {"O1": -1.43, "O2": -1.51, "O3": -1.68, "O4": -1.61, "O5": -1.62}, "mean_basin_volumes_Å3": {"Mg": 4.5, "Fe": 7.7, "B": 1.5, "O": 13.5}}, "ground_state": {"method": "r²SCAN+U", "program": "our DFT code", "energy_above_hull_meV_per_atom": 0, "magnetic_order": "antiferromagnetic"}, "run_times": {"this_property": ["Our DFT code, r²SCAN+U single point with Bader charges (36 atoms, 120 k-points, spin-polarised): 87 s on 16 vCPUs (AMD EPYC)."]}}